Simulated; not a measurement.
{"formula": "RbBr", "space_group": "Fm-3m", "property": "a structure, formation energy and energy above competing phases from up to four learned potentials", "method": {"name": "a look by learned potentials, starting from the crystal as relaxed in r²SCAN+rVV10", "program": "UPET 0.3.1; MACE 0.3.16; ASE 3.30", "run_in": "the learned potential PET-MAD", "as_run": ["Learned potentials relaxed the crystal again, with its symmetry kept, so the structure and all values here come from their relaxations and not from DFT's. They give no moments and no gap. This is PET-MAD's structure."], "in_general": "Up to four learned potentials, and not DFT, relax the crystal, its elements and its likeliest competing phases: PET-MAD 1.6 and PET-OMATPES, which learned r²SCAN, and PET-OMat and MACE-MPA-0, which learned PBE. The first that suits it gives the values. None has dispersion or tells magnetic orders apart. For nine in ten dense, nonmagnetic crystals, volume was within 1% of r²SCAN's, and energy above competing phases within 25 meV per atom. ASE relaxes each structure, and our own scripts compare their energies. A gas is taken as a solid, with a fixed correction to r²SCAN's gas in the potentials that learned that functional."}, "notes": ["potential | learned from | space group | volume (Å³ per atom) | formation energy (eV per atom) | height above the lowest mixture (meV per atom) | height above the formula's lowest other listed structure (meV per atom)", "Fixed settings of the potentials' relaxations of a crystal and its competing phases, unless a run says otherwise: BFGS moves the atoms and the cell together, in steps of up to 0.15 Å, until the forces are under 0.003 eV/Å or ten energies in a row lie within 0.04 meV per atom. It stops after 300 steps, or fewer in a cell of over 20 atoms, and has then settled only if its energy moved by under 2 meV per atom in the last fifth of those steps."], "structure": {"cell": {"a": 6.847}, "sites": [["Rb", "4a", 0, 0, 0], ["Br", "4b", 0.5, 0.5, 0.5]], "relaxed_in": "r²SCAN+rVV10", "starting_structure": "a measured one from the Crystallography Open Database"}, "values": {"volume_in_a_learned_potential_at_its_own_relaxed_structure_in_Å³_per_atom": 41.66, "formation_energy_in_a_learned_potential_at_its_own_relaxed_structures_in_eV_per_atom": -2.005, "energy_above_competing_phases_in_a_learned_potential_at_its_own_relaxed_structures_in_meV_per_atom": -316}, "notes_on_the_results": {"notes": ["Learned potentials relaxed the crystal again, with its symmetry kept, so the structure and all values here come from their relaxations and not from DFT's. They give no moments and no gap. This is PET-MAD's structure.", "Relaxed RbBr: space group Fm-3m, 2 atoms in the primitive cell, 41.66 Å³ per atom, 3.30 g/cm³", "{\"group\": \"Fm-3m\", \"cell\": {\"a\": 6.933}, \"sites\": [[\"Rb\", \"4a\", 0, 0, 0], [\"Br\", \"4b\", 0.5, 0.5, 0.5]]}", "Neighbours: Rb has 6 Br at 3.47 Å [RbBr₆ octahedron]. Br has 6 Rb at 3.47 Å.", "PET-MAD | r²SCAN | Fm-3m | 41.66 | −2.005 | −316 | −25", "PET-OMATPES | r²SCAN | Fm-3m | 41.55 | −2.046 | −314 | −21", "PET-OMat | PBE | Fm-3m | 43.25 | −1.771 | −280 | −55", "MACE-MPA-0 | PBE | Fm-3m | 42.89 | −1.766 | −262 | −53", "Each potential's energies are on its own scale. It relaxed the elements too, and the listed phases that were likeliest to compete: 2 compounds of other formulas and one other structure of this formula. In PET-MAD the energy above these competing phases is −316 meV per atom, which is the height above the mixture.", "In each potential, the lowest mixture is 79% Rb₆Br₅ (from Alexandria, space group C2/m) and 21% RbBr₂ (from Alexandria, space group I4/mmm), by atoms. In each potential, the formula's lowest other listed structure is RbBr (from the Materials Project, space group Pm-3m).", "Relaxing the crystal took 2 steps in PET-MAD, 2 steps in PET-OMATPES (from PET-MAD's result), 3 steps in PET-OMat and 2 steps in MACE-MPA-0."]}, "run_times": {"this_calculation": ["The learned potentials MACE-MPA-0, PET-MAD, PET-OMat and PET-OMATPES, relaxation in each, 8 runs: from 14 s (2 atoms) to 29 s (11 atoms) on 4 vCPUs, summing to 2.6 min."]}}